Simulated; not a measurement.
{"formula": "ZnNiP4O12", "space_group": "C2/c", "property": "lattice thermal conductivity", "of": {"temperature_K": 600}, "method": {"name": "the phonons' Boltzmann equation with three-phonon, four-phonon and isotope scattering but none by spins, and wave-like tunnelling between branches, on forces from r²SCAN+U", "program": "The DFT code, and phono3py 4.13, with our own scripts for the force constants, the four-phonon rates and the isotopes' scattering", "known_error": "In our test of r²SCAN near 300 K on 7 crystals with such strongly damped phonons, it was typically a factor of 1.4 from the measured value, and mostly too low. None of those was a metal or a magnet, or held hydrogen. Our first tests had four-phonon rates from the quartic constants alone. With this record's method, on r²SCAN's or r²SCAN+rVV10's forces from the DFT code, 68 crystals' conductivities near 300 K lay a median of 12% above their measured values, and missed them by a factor of 1.3 on average. Most of those have no molecular ion."}, "notes": ["The crystal is taken as perfectly ordered, and any mixing of its elements on one kind of site, as in a solid solution, would usually lower the conductivity, and greatly if their masses differ widely.", "The conductivity is a mean over directions, for the perfect lattice as it is at 0 K, whether or not that survives to this temperature.", "The force constants were fitted to the forces in 70 randomly displaced supercells, with Born charges found by perturbation theory with PBEsol+U, on the crystal as relaxed in that, with a U of 6.2 eV on Ni.", "The forces are those of the antiferromagnetic state that was calculated, at 0 K. Heat that the spins carry is left out, and so is their scattering of phonons. That scattering would lower the lattice's part, above all where the spins are disordered. In our test at 300 K, MnF₂, MnO and MnTe, and NiO and Fe₂O₃ with a U, came out at 0.7 to 1.4 times their measured conductivities, but Cr₂O₃ at 3.4 times.", "The strongest bonds set the cubic forces' share, which says little of a loosely held atom.", "The carriers' medians are weighted by the heat that each mode carries, and that of the free path needn't be the product of the other two. These medians follow whichever modes still carry the heat, so more scattering can raise them.", "Branches are counted from the lowest at each wavevector.", "The phonons' mesh has 150 wavevectors, and a listed mode's share of the heat is that of all its equivalent wavevectors together. The modes nearest Γ also stand for the longer waves that the mesh misses, so their shares, and those of the lowest frequencies, depend on the mesh. The four-phonon rates are sampled at random, so the lifetime and share of a mode that is scattered mostly that way can be far off.", "Tunnelling between branches is in the conductivity, and is left out of the shares of the heat and of the medians.", "The grains' walls are taken to scatter every phonon. The values by axis within one grain have the bulk crystal's tunnelling.", "An element's sites are numbered in the order in which the structure lists them.", "The heat capacity and the diffusivity too are the vibrations' alone.", "Wavevectors q are in the reciprocal axes of the conventional cell.", "The remaining notes are on the crystal's structure and ground state.", "In our tests on oxides of divalent Mn or Ni, the gap in r²SCAN with a U was mostly too narrow, by up to 1.8 eV.", "r²SCAN+U can choose the wrong magnetic order, or give one to a crystal that really has none."], "caution": "Some of these results are doubtful; see the notes after them.", "values": {"conductivity_W_per_m_K": 1.5, "conductivity_by_axis_W_per_m_K": {"a": 1.4, "b": 1.7, "c": 1.4}, "principal_conductivities_W_per_m_K": [1.3, 1.5, 1.7], "isotopically_pure_conductivity_W_per_m_K": 1.5, "conductivity_in_100_nm_grains_W_per_m_K": 1.4, "conductivity_by_axis_within_one_100_nm_grain_W_per_m_K": {"a": 1.3, "b": 1.5, "c": 1.3}, "frequency_below_which_heat_is_carried_in_100_nm_grains_cm-1": {"50%": 63, "90%": 515}, "percent_of_heat_by_the_lowest_three_branches_in_100_nm_grains": 62, "lattice_thermal_diffusivity_mm2_per_s": 0.5, "isochoric_heat_capacity_MJ_per_m3_K": 3.01, "heat_carriers": {"median_free_path_nm": 7.0, "median_speed_km_per_s": 3.0, "median_lifetime_ps": 2.2, "percent_of_heat_capacity_that_carries_half_the_heat": 0.55}, "frequency_below_which_heat_is_carried_cm-1": {"50%": 58, "90%": 437}, "percent_of_heat_by_frequency_cm-1": {"0 to 200": 84, "200 to 400": 6, "400 to 600": 3, "600 to 800": 1, "800 to 1000": 0, "1000 to 1200": 4, "over 1200": 3}, "percent_of_heat_by_branch": {"1": 25, "2": 26, "3": 16, "4": 2, "5": 1, "6": 2, "7 to 108": 29}, "modes_that_carry_the_most_heat": [{"branch": 1, "at": "q = (0, 1/5, 0)", "equivalent_wavevectors": 2, "frequency_cm-1": 30, "speed_km_per_s": 3.6, "lifetime_ps": 14, "percent_of_heat": 4.7}, {"branch": 3, "at": "q = (0, 1/5, 0)", "equivalent_wavevectors": 2, "frequency_cm-1": 52, "speed_km_per_s": 6.1, "lifetime_ps": 4.4, "percent_of_heat": 4.2}, {"branch": 2, "at": "q = (0, 1/5, 1/5)", "equivalent_wavevectors": 4, "frequency_cm-1": 39, "speed_km_per_s": 3.3, "lifetime_ps": 8.2, "percent_of_heat": 4.0}, {"branch": 2, "at": "q = (1/3, 0, −1/5)", "equivalent_wavevectors": 2, "frequency_cm-1": 36, "speed_km_per_s": 3.3, "lifetime_ps": 9.5, "percent_of_heat": 3.2}, {"branch": 3, "at": "q = (0, 0, 1/5)", "equivalent_wavevectors": 2, "frequency_cm-1": 43, "speed_km_per_s": 5.1, "lifetime_ps": 4.8, "percent_of_heat": 2.9}, {"branch": 1, "at": "q = (0, 0, 1/5)", "equivalent_wavevectors": 2, "frequency_cm-1": 26, "speed_km_per_s": 3.4, "lifetime_ps": 10, "percent_of_heat": 2.8}, {"branch": 2, "at": "q = (1/3, 1/5, 0)", "equivalent_wavevectors": 4, "frequency_cm-1": 46, "speed_km_per_s": 3.4, "lifetime_ps": 4.6, "percent_of_heat": 2.5}, {"branch": 3, "at": "q = (1/3, 0, −1/5)", "equivalent_wavevectors": 2, "frequency_cm-1": 51, "speed_km_per_s": 4.9, "lifetime_ps": 3.2, "percent_of_heat": 2.4}], "heat_capacity_weighted_anharmonic_linewidth_percent_of_frequency": 4.1, "cubic_forces_at_classical_thermal_displacements_percent_of_harmonic": 18, "four_phonon_percent_of_heat_carrying_phonons_scattering": 21, "tunnelling_percent_of_conductivity": 41}, "structure": {"cell": {"a": 11.695, "b": 8.265, "c": 9.898, "beta": 118.53}, "sites": [["Zn", "4e", 0, 0.5514, 0.25], ["Ni", "4c", 0.25, 0.25, 0], ["P", "8f", 0.01, 0.2374, 0.4777], ["P", "8f", 0.1966, 0.0071, 0.6981], ["O", "8f", 0.034, 0.3808, 0.4074], ["O", "8f", 0.0498, 0.2563, 0.9174], ["O", "8f", 0.0749, 0.1093, 0.1536], ["O", "8f", 0.1447, 0.1433, 0.5677], ["O", "8f", 0.2019, 0.4148, 0.8232], ["O", "8f", 0.2344, 0.0749, 0.8508]], "relaxed_in": "r²SCAN+U (U = 2.4 eV on Ni)", "starting_structure": "a calculated one from the Materials Project"}, "ground_state": {"method": "r²SCAN+U", "program": "dft", "energy_above_hull_meV_per_atom": 2, "magnetic_order": "antiferromagnetic"}, "notes_on_the_results": {"notes": ["The isotopes' scattering is by Tamura's formula, with each atom's density of modes from our own sum over 9,259 wavevectors, in place of phono3py's widths.", "The four-phonon rates are our own sum of the golden rule. Beside the quartic constants, their amplitude has the cubic ones in second order, which cancel much of the quartic term where stiff bonds swing.", "Resonances, which the three-phonon rates already count, are subtracted from the four-phonon ones, and a rate that then falls below zero is set to zero.", "The direction of the lowest principal value lies 26° from a.", "The conductivity along a may not be converged, since the mesh of phonons has no more wavevectors along a than the coarser one that checks it.", "The conductivity would be 17% higher without four-phonon scattering, and unchanged in the relaxation-time approximation.", "Our own correction for the longest sound waves, which phono3py's mesh samples poorly, gives 11% of the conductivity.", "Tunnelling isn't calculated again for the mean values without four-phonon scattering, with one isotope of each element and in grains, but is held at 0.62 W/(m K).", "By the fitted force constants, the lowest optical mode at Γ is 74 cm⁻¹, with 91% of its kinetic energy on O (31% on O3 and 31% on O4); and the lowest mode of the waves that double the cell, at the zone-boundary point q = (1, 0, 0), is 61 cm⁻¹, with 72% of its kinetic energy on O (28% on O3 and 20% on O4), 14% on Zn and 11% on Ni.", "At 600 K its phonons are strongly damped. Heat then also shifts their frequencies, which is left out, and can change the value by a third or more.", "A separate calculation of its harmonic spectrum, by frozen waves, found no imaginary mode at its own wavevectors."]}, "run_times": {"this_property": ["Drawing of randomly displaced supercells: 5 s on 4 vCPUs (AMD EPYC).", "r²SCAN+U single point, 74 runs (spin-polarised): from 22 s (108 atoms, 2 k-points) to 2.2 min (180 atoms, 4 k-points) on 16 vCPUs, summing to 68 min.", "PBEsol+U single point, 2 runs (36 atoms, spin-polarised): 12 s (30 k-points) and 40 s (100 k-points) on 16 vCPUs (AMD EPYC).", "PBEsol+U relaxation (36 atoms, 30 k-points, spin-polarised, 7 steps): 28 s on 16 vCPUs (AMD EPYC).", "PBEsol+U single point with band energies, 2 runs (36 atoms, 100 k-points, spin-polarised): 54 s (bands at 100 k-points) and 61 s (bands at 123 k-points) on 16 vCPUs (AMD EPYC).", "PBEsol+U DFPT permittivity and Born charges with their ground state (36 atoms, 30 k-points, spin-polarised): 5.7 min on 16 vCPUs (AMD EPYC).", "phono3py and our own script, phonon Boltzmann transport with three-phonon scattering and randomly sampled four-phonon processes, after a fit of force constants to given forces (36 atoms, 150 three-phonon q-points): 23 min on 16 vCPUs (AMD EPYC).", "Together these used 27 vCPU-hours."]}}